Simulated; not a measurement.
{"formula": "RbLi2PuBr6", "space_group": "R3", "property": "magnetic ground state among collinear orders", "method": {"name": "r²SCAN+rVV10", "program": "dft", "known_error": "On compounds of Ce, Yb and the actinides in our tests, it told rightly whether a magnet has a net moment or is an antiferromagnet in 29 of 41, and gave moments to 30 of 43 that have no magnetic order."}, "notes": ["The moments are spins alone, and a site's is that within a sphere whose radius is about 0.4 of its atom's shortest bond.", "The values with spin–orbit coupling rest on a further run, with no atom moved and the spins started along c. All the others leave it out. A small change in an actinide's spin doesn't show that the coupling matters little.", "A partly filled 5f shell has several states in r²SCAN, and a calculation can end in one that is up to 0.1 eV per atom above the lowest, with another gap and another ranking of the magnetic orders.", "The moments on plutonium are the spins alone, without the orbital moment, which opposes the spin and is usually as large or larger. The real moments on plutonium, and their order, may be quite different, or they may vanish. With five 5f electrons plutonium's real moment is about 1 μB at most, and with six it is zero, so a larger spin here doesn't mean a larger real moment.", "r²SCAN puts the filled 5f levels of plutonium too high and the empty ones too low, so the real gap may be much wider than r²SCAN's, as it was by 1.5 to 2 eV in our tests of three dioxides.", "With spin–orbit coupling a gap in r²SCAN+rVV10 is usually too narrow, so it needn't be nearer the real one than the gap without."], "caution": "Some of these results are doubtful; see the notes after them.", "structure": {"cell": {"a": 7.286, "c": 19.345}, "sites": [["Rb", "3a", 0, 0, 0], ["Li", "3a", 0, 0, 0.2194], ["Li", "3a", 0, 0, 0.7315], ["Pu", "3a", 0, 0, 0.5343], ["Br", "9b", 0.0028, 0.3634, 0.4709], ["Br", "9b", 0.1072, 0.7706, 0.3009]], "relaxed_in": "r²SCAN+rVV10", "starting_structure": "a calculated one from the Alexandria database"}, "values": {"magnetic_order": "ferromagnetic", "kind_of_order_is_decided_in_this_method": false, "net_moment_μB_per_formula_unit": 5.0, "magnetisation_T": 0.2, "site_moments_μB": {"Pu": 4.81}, "with_spin_orbit": {"sizes_of_spin_moments_μB": {"Pu": 4.64}, "net_spin_moment_μB_per_formula_unit": 4.86}, "without_it_on_the_same_k_points": {"sizes_of_spin_moments_μB": {"Pu": 4.81}, "net_spin_moment_μB_per_formula_unit": 5.0}, "list_of_orders_from_another_structure_or_filling": [{"order": "spins opposed in 2/3 of the Pu–Pu pairs at 7.24 Å and half at 7.77 Å", "energy_meV_per_magnetic_atom": -39}, {"order": "spins opposed in 2/3 of the Pu–Pu pairs at 7.24 Å and 2/3 at 7.77 Å", "energy_meV_per_magnetic_atom": -39}, {"order": "spins opposed in 2/3 of the Pu–Pu pairs at 7.24 Å and 1/3 at 7.77 Å", "energy_meV_per_magnetic_atom": -38}, {"order": "parallel spins", "energy_meV_per_magnetic_atom": 0}]}, "ground_state": {"method": "r²SCAN+rVV10", "program": "dft", "energy_above_hull_meV_per_atom": 56}, "notes_on_the_results": {"notes": ["By their coarse meshes of k-points, the list's energies can be several meV off.", "Started from a learned potential's guess instead, DFT relaxes the crystal into another form, with space group R-3 and 34.31 Å³ per atom, which is 10 meV per atom lower, and which the energy above the hull doesn't count. That form is ferromagnetic, with moments of up to 4.80 μB within atomic spheres.", "The magnetic order is undecided, since the lowest states are too close to rank with confidence. One of them has opposed spins and no net moment, and the values are for another.", "This is the lowest state found from five collinear starts. The list's distances and energies, per Pu, are from rougher runs with fewer k-points, on the structure to which parallel spins first relaxed. With the two compared states relaxed and with the full k-points, the best other state (spins opposed in 2/3 of the pairs at 7.24 Å and 2/3 at 7.77 Å) lies 0.2 meV per Pu higher. The list leaves out further states, from +0.4 up.", "Parallel spins gain 52 meV per Pu by a distortion that changes the crystal's symmetry, to which an opposed order led, and the comparison allows for that. Much of that gain may come from another filling of the f orbitals, and not from the atoms' moves.", "A distortion to a lower symmetry strains the crystal by up to 0.4% and shifts atoms by up to 0.04 Å, which is averaged out in the structure that is given. Before that averaging, Pu has 6 Br at 2.86 to 2.93 Å.", "The list is from before parallel spins gained 52 meV per Pu, so its differences hold much of that gain, and aren't couplings of the spins."]}}